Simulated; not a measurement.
{"material": "amorphous SiO₂/largely crystalline HfO₂ with an oxide layer of 50% W and 50% Yb, at 10.9×10¹⁴ cations/cm²", "family": "thinner and thicker dipole layers between amorphous silica and largely crystalline hafnia", "design": {"dopant": "Yb", "codopant": "W", "share": 50, "cations": 12}, "added_cations_1e14_per_cm2": {"W": 5.44, "Yb": 5.44}, "method": "Learned potentials made this structure. NEP89 quenched the two films, and PET-MAD relaxed them, and then, with every mass set to 25 u, melted the middle of the stack at 5000 K, held it at 3200 K for 4.5 ps, cooled it to 1400 K in 9 ps and then to 100 K, and relaxed it. r²SCAN in VASP at 420 eV (PAW, Γ point, dipole correction) then relaxed it for up to 12 steps, towards 0.12 eV/Å. Atoms tagged 0 stayed where the potentials put them, and those tagged 2 moved as one body. A threshold shift is the vacuum step of a blank, which is the same stack with a layer of HfO₂, less this stack's. The learned potential is poor for open 4f shells, so it melted Lu in place of Yb, and only the DFT relaxation tells the two apart. There Yb is trivalent, with its 4f electrons held in the core, so their levels are left out of the gap. Our DFT code has no PAW file of Eu, Gd or Yb with 4f in the core, so VASP calculated these cells. The undoped ones are our DFT code's. The blank's layer has as many cations as this one. What HSE06 adds to the blank is taken from a blank with eight. No cell was tested for whether bonds still join the silica to the hafnia.", "check_against_measurements": "At this dose the method failed its check. With La, Al and Y, mean shifts from the blank were 0.37 V off, where predicting no shift gives 0.29, though the three came out in the measured order. From the stack with no layer, which wasn't the check's zero, they were 0.20 V off. The measured values were interpolated or scaled from other doses, and the other elements and quantities are unchecked at this one. No measured shift was compared for W. No measured shift was compared for Yb.", "limits": "There is no silicon channel, gate metal or fixed charge, and the layer was put at the interface by hand. The potentials have no explicit long-range electrostatics. PET-MAD's energies favour large dipoles more than r²SCAN's do, so it probably exaggerates differences between layers. The slab's free faces can set its gap. The melt's height is fixed by an assumed volume for each oxide, which the added thickness mostly repeats.", "note": "This is one small glass. Its step scatters from glass to glass by 0.6 to 1.2 V, depending on the layer, so only the mean of many is a prediction. A state's shares are of its weight inside VASP's PAW spheres, and another division would give other shares.", "zero_of_the_shifts": "The blank only adds HfO₂ to HfO₂, which should shift nothing, yet its vacuum step lies 0.41 ± 0.05 V from that of the stack with no layer, for an unknown cause. So the zero of these shifts is unsure by about that much, and those from the blank were mostly more negative than the measured ones. This layer's mean shift is negative from the blank and positive from the stack with no layer, so the calculation doesn't show which way it moves a threshold.", "threshold_shift_of_all_cells_V": {"mean": -0.281, "standard_error": 0.092, "cells": 128, "mean_from_the_stack_with_no_layer": 0.129}, "r2SCAN": {"vacuum_step_hafnia_less_silica_eV": -1.599, "slab_gap_eV": 3.111, "highest_filled_state_shares": {"O": 0.92, "Si": 0.0, "Hf": 0.08, "W": 0.0, "Yb": 0.0}, "lowest_empty_state_shares": {"O": 0.21, "Si": 0.0, "Hf": 0.05, "W": 0.71, "Yb": 0.03}, "threshold_shift_V": -0.284, "largest_force_left_eV_per_angstrom": 0.112, "dopants": {"W": {"effective_coordination_number": 4.57, "oxygen_bond_angstrom": 1.853, "share_of_its_oxygens_on_Si": 0.07, "share_of_its_oxygens_on_Hf": 0.46}, "Yb": {"effective_coordination_number": 5.13, "oxygen_bond_angstrom": 2.205, "share_of_its_oxygens_on_Si": 0.23, "share_of_its_oxygens_on_Hf": 0.43}}, "Si_O_Si_bridges": 44, "oxygens_on_one_Si": 8, "O_O_bonds": 0}, "structure_from_the_learned_potentials": {"cell_angstrom": [10.5, 10.5, 32.0], "elements": "O O O Si O O O Si Si Si O O O O Si O O O O O O O O O O Si Si O O O Si Si O Si O O Si O O O Si Si Si O Si O O Si O O O O O O O O Si O Si O O Si Si O Si O Si Si O Si O O O Hf O O Hf O O Hf O O O Hf O O Hf Hf Hf O O Hf Hf O O O Hf Hf O O O O O O O Hf O Hf Hf Hf O O O O O O O Hf O O Hf O O Hf O Hf O O O Hf Hf O Hf O O O O O O O O Hf Hf O O O W Yb O O O O O O O Yb O O O W O O Yb O O O W O O Yb Yb O O W O O O Yb O W O O W", "tags": "100111011010110110000010100110101110001000001010011100100010110000110111221221111112122221112211212222122111121212221111221121111111212112222121111111111111111111111111111111111111111", "positions_angstrom": [[8.1, 10.376, 12.219], [8.244, 7.063, 5.327], [1.873, 1.411, 7.146], [2.041, 2.553, 11.378], [9.911, 6.43, 11.51], [2.062, 6.367, 10.439], [1.326, 9.439, 7.415], [8.286, 6.332, 11.124], [9.961, 2.702, 9.801], [7.905, 9.722, 8.622], [7.12, 2.443, 12.176], [9.821, 8.393, 6.605], [7.696, 7.748, 11.658], [3.118, 4.29, 15.07], [4.308, 3.884, 6.535], [2.476, 1.901, 15.503], [5.8, 3.616, 10.235], [9.495, 9.501, 8.952], [7.973, 9.884, 5.412], [5.726, 4.216, 5.812], [7.394, 2.097, 5.679], [3.8, 10.243, 7.64], [0.55, 3.705, 14.572], [7.485, 3.846, 7.728], [7.812, 6.145, 9.568], [7.238, 3.66, 6.116], [0.405, 1.994, 6.895], [0.758, 3.185, 10.636], [7.636, 5.033, 11.862], [1.698, 5.361, 7.882], [4.42, 9.108, 13.153], [2.68, 9.256, 8.263], [3.25, 3.468, 10.724], [2.061, 9.869, 11.313], [9.106, 1.65, 10.653], [7.784, 0.582, 7.742], [1.443, 4.853, 6.352], [3.001, 4.612, 5.841], [5.27, 4.351, 12.709], [8.394, 4.509, 5.337], [8.338, 4.94, 8.586], [3.43, 1.327, 7.536], [1.965, 6.646, 8.821], [0.536, 7.417, 8.878], [7.15, 9.276, 11.533], [4.382, 4.26, 8.139], [9.199, 4.103, 9.634], [0.031, 8.687, 8.008], [7.431, 8.528, 7.584], [2.525, 9.598, 9.807], [3.237, 9.862, 12.376], [5.753, 9.394, 12.301], [0.649, 3.451, 6.259], [0.347, 5.81, 5.548], [7.01, 9.669, 9.95], [4.195, 2.248, 6.448], [9.213, 5.822, 5.863], [9.158, 5.789, 7.49], [6.443, 3.865, 11.758], [9.852, 1.128, 6.015], [2.343, 2.865, 12.937], [2.067, 3.134, 14.505], [8.248, 0.815, 6.188], [3.086, 7.684, 8.202], [8.273, 8.459, 6.168], [10.147, 2.132, 8.291], [1.007, 6.941, 11.604], [4.355, 3.347, 9.529], [3.798, 1.894, 9.008], [8.439, 1.468, 12.139], [1.674, 0.954, 11.277], [1.054, 8.6, 11.654], [9.131, 0.971, 24.397], [5.207, 9.808, 25.098], [4.638, 5.105, 19.558], [3.933, 2.665, 26.296], [5.406, 6.128, 24.785], [4.159, 7.845, 19.416], [9.369, 7.772, 23.926], [8.804, 2.27, 20.168], [7.098, 8.123, 20.196], [9.689, 8.494, 20.439], [5.378, 2.627, 18.6], [2.827, 7.691, 26.042], [7.778, 0.384, 20.477], [1.039, 4.341, 24.602], [5.3, 2.595, 24.755], [7.76, 0.928, 25.934], [0.369, 6.337, 24.585], [8.035, 4.131, 20.12], [1.187, 9.583, 22.762], [6.508, 0.695, 22.072], [2.586, 4.344, 25.905], [3.388, 9.646, 26.49], [8.898, 3.832, 24.094], [7.097, 6.793, 23.666], [10.468, 2.539, 24.862], [0.166, 10.278, 21.136], [6.006, 8.077, 25.587], [6.855, 5.916, 26.283], [3.793, 4.248, 24.26], [6.321, 4.314, 24.378], [7.579, 2.45, 21.916], [8.721, 9.449, 25.896], [1.132, 8.286, 25.132], [0.123, 6.437, 20.939], [5.032, 0.904, 20.621], [8.255, 9.408, 19.171], [5.08, 3.207, 20.605], [7.982, 7.55, 25.457], [6.411, 9.34, 22.912], [9.129, 2.598, 26.415], [10.008, 0.45, 19.181], [1.456, 2.674, 26.468], [1.557, 6.1, 26.346], [1.111, 0.682, 24.927], [9.123, 9.817, 22.551], [7.968, 4.46, 22.313], [4.15, 7.572, 13.34], [10.18, 5.731, 19.018], [10.218, 9.778, 24.334], [3.86, 7.718, 24.384], [3.752, 9.664, 22.002], [2.652, 8.1, 22.502], [6.144, 10.485, 26.673], [3.235, 1.168, 22.235], [10.177, 1.684, 21.588], [10.11, 4.552, 21.884], [1.832, 9.735, 15.545], [1.133, 3.322, 21.396], [0.815, 1.659, 18.06], [3.803, 6.552, 21.748], [7.893, 4.242, 25.781], [2.031, 0.502, 20.549], [6.424, 0.867, 24.369], [1.051, 6.738, 22.774], [5.069, 2.204, 22.629], [6.654, 2.681, 26.264], [9.285, 5.974, 25.793], [3.81, 0.869, 24.42], [4.012, 5.956, 26.304], [7.946, 8.181, 22.23], [2.686, 1.064, 26.066], [3.182, 2.914, 20.94], [1.514, 6.226, 12.991], [1.836, 7.764, 20.577], [10.498, 9.166, 16.425], [6.859, 5.933, 19.805], [2.167, 3.418, 18.048], [7.46, 1.473, 15.851], [10.379, 0.637, 16.429], [4.409, 9.927, 14.599], [0.666, 5.676, 16.428], [3.989, 9.283, 17.24], [7.093, 6.032, 17.592], [3.871, 5.584, 13.497], [2.321, 5.932, 18.361], [9.391, 1.816, 13.359], [6.086, 4.756, 21.565], [3.398, 10.427, 16.076], [4.824, 1.286, 16.468], [7.999, 2.184, 18.273], [3.878, 3.158, 16.875], [6.051, 3.687, 16.36], [8.488, 6.336, 21.445], [10.249, 7.938, 15.131], [6.882, 5.219, 16.016], [0.229, 3.028, 19.556], [10.372, 3.296, 17.12], [10.454, 5.816, 14.449], [9.402, 2.354, 15.324], [8.867, 9.01, 17.276], [6.584, 10.378, 18.102], [6.563, 1.514, 17.395], [2.6, 0.73, 17.848], [5.72, 6.08, 15.048], [1.775, 5.179, 20.662], [3.677, 10.024, 19.465], [8.463, 4.876, 15.164], [3.316, 6.376, 19.966], [0.964, 8.559, 17.698], [1.723, 2.248, 23.004], [0.816, 4.808, 17.948]]}, "structure_after_r2SCAN": {"cell_angstrom": [10.5, 10.5, 32.0], "elements": "O O O Si O O O Si Si Si O O O O Si O O O O O O O O O O Si Si O O O Si Si O Si O O Si O O O Si Si Si O Si O O Si O O O O O O O O Si O Si O O Si Si O Si O Si Si O Si O O O Hf O O Hf O O Hf O O O Hf O O Hf Hf Hf O O Hf Hf O O O Hf Hf O O O O O O O Hf O Hf Hf Hf O O O O O O O Hf O O Hf O O Hf O Hf O O O Hf Hf O Hf O O O O O O O O Hf Hf O O O W Yb O O O O O O O Yb O O O W O O Yb O O O W O O Yb Yb O O W O O O Yb O W O O W", "tags": "100111011010110110000010100110101110001000001010011100100010110000110111221221111112122221112211212222122111121212221111221121111111212112222121111111111111111111111111111111111111111", "positions_angstrom": [[8.038, 10.353, 12.212], [8.244, 7.063, 5.327], [1.873, 1.411, 7.146], [1.997, 2.563, 11.352], [9.874, 6.422, 11.488], [2.045, 6.363, 10.441], [1.326, 9.439, 7.415], [8.25, 6.322, 11.112], [9.917, 2.685, 9.795], [7.905, 9.722, 8.622], [7.104, 2.434, 12.178], [9.821, 8.393, 6.605], [7.659, 7.736, 11.638], [2.97, 4.268, 15.088], [4.308, 3.884, 6.535], [2.332, 1.849, 15.418], [5.767, 3.619, 10.26], [9.495, 9.501, 8.952], [7.973, 9.884, 5.412], [5.726, 4.216, 5.812], [7.394, 2.097, 5.679], [3.8, 10.243, 7.64], [0.424, 3.654, 14.515], [7.485, 3.846, 7.728], [7.783, 6.137, 9.556], [7.238, 3.66, 6.116], [0.405, 1.994, 6.895], [0.702, 3.182, 10.634], [7.593, 5.029, 11.858], [1.698, 5.361, 7.882], [4.35, 9.071, 13.097], [2.68, 9.256, 8.263], [3.197, 3.483, 10.684], [2.005, 9.871, 11.297], [9.046, 1.617, 10.609], [7.784, 0.582, 7.742], [1.443, 4.853, 6.352], [3.001, 4.612, 5.841], [5.239, 4.318, 12.749], [8.394, 4.509, 5.337], [8.338, 4.94, 8.586], [3.43, 1.327, 7.536], [1.965, 6.646, 8.821], [0.536, 7.417, 8.878], [7.1, 9.254, 11.514], [4.382, 4.26, 8.139], [9.168, 4.094, 9.645], [0.031, 8.687, 8.008], [7.431, 8.528, 7.584], [2.485, 9.603, 9.797], [3.199, 9.88, 12.334], [5.695, 9.345, 12.265], [0.649, 3.451, 6.259], [0.347, 5.81, 5.548], [6.993, 9.664, 9.936], [4.195, 2.248, 6.448], [9.213, 5.822, 5.863], [9.158, 5.789, 7.49], [6.41, 3.852, 11.781], [9.852, 1.128, 6.015], [2.3, 2.92, 12.902], [1.951, 3.12, 14.465], [8.248, 0.815, 6.188], [3.086, 7.684, 8.202], [8.273, 8.459, 6.168], [10.147, 2.132, 8.291], [0.975, 6.923, 11.604], [4.338, 3.351, 9.53], [3.798, 1.894, 9.008], [8.403, 1.434, 12.103], [1.627, 0.963, 11.26], [1.021, 8.584, 11.648], [8.761, 0.84, 24.232], [4.838, 9.677, 24.933], [4.33, 4.99, 19.41], [3.564, 2.534, 26.131], [5.037, 5.997, 24.621], [3.884, 7.738, 19.292], [9.002, 7.658, 23.769], [8.459, 2.169, 20.047], [6.816, 8.022, 20.035], [9.388, 8.396, 20.331], [5.186, 2.569, 18.532], [2.457, 7.56, 25.877], [7.425, 0.291, 20.316], [0.669, 4.21, 24.438], [4.931, 2.464, 24.59], [7.391, 0.797, 25.769], [-0.0, 6.206, 24.42], [7.763, 4.044, 20.031], [0.802, 9.449, 22.606], [6.162, 0.575, 21.907], [2.217, 4.213, 25.74], [3.018, 9.515, 26.326], [8.53, 3.687, 23.944], [6.732, 6.671, 23.515], [10.099, 2.408, 24.698], [-0.194, 10.197, 21.019], [5.636, 7.946, 25.422], [6.486, 5.785, 26.118], [3.423, 4.117, 24.095], [5.951, 4.183, 24.214], [7.197, 2.347, 21.753], [8.351, 9.318, 25.731], [0.763, 8.155, 24.968], [-0.238, 6.367, 20.8], [4.658, 0.784, 20.483], [7.967, 9.318, 19.014], [4.753, 3.104, 20.492], [7.612, 7.419, 25.292], [6.041, 9.218, 22.737], [8.76, 2.467, 26.25], [9.665, 0.356, 19.086], [1.086, 2.543, 26.303], [1.187, 5.968, 26.182], [0.741, 0.551, 24.762], [8.729, 9.716, 22.402], [7.634, 4.348, 22.168], [4.039, 7.535, 13.217], [9.815, 5.651, 18.928], [9.848, 9.647, 24.169], [3.491, 7.587, 24.219], [3.346, 9.568, 21.862], [2.303, 7.966, 22.343], [5.775, 10.354, 26.508], [2.884, 1.073, 22.088], [9.828, 1.609, 21.473], [9.799, 4.49, 21.811], [1.684, 9.659, 15.432], [0.797, 3.253, 21.302], [0.602, 1.538, 18.063], [3.444, 6.412, 21.618], [7.523, 4.111, 25.616], [1.643, 0.445, 20.371], [6.054, 0.736, 24.204], [0.715, 6.638, 22.631], [4.727, 2.073, 22.487], [6.285, 2.55, 26.099], [8.916, 5.843, 25.628], [3.441, 0.738, 24.255], [3.642, 5.825, 26.14], [7.584, 8.069, 22.082], [2.316, 0.933, 25.901], [2.843, 2.833, 20.843], [1.44, 6.177, 12.988], [1.525, 7.656, 20.426], [10.39, 9.071, 16.363], [6.577, 5.822, 19.674], [1.928, 3.287, 18.058], [7.306, 1.479, 15.65], [10.23, 0.536, 16.394], [4.315, 9.861, 14.556], [0.301, 5.517, 16.429], [3.843, 9.261, 17.175], [6.911, 5.945, 17.507], [3.776, 5.546, 13.488], [2.076, 5.845, 18.171], [9.406, 1.751, 13.287], [5.766, 4.647, 21.42], [3.237, 10.395, 15.98], [4.634, 1.275, 16.386], [7.802, 2.191, 18.117], [3.654, 3.116, 16.893], [5.838, 3.623, 16.268], [8.147, 6.234, 21.316], [10.168, 7.841, 15.053], [6.683, 5.161, 15.911], [-0.098, 2.964, 19.471], [10.196, 3.128, 17.058], [10.307, 5.736, 14.39], [9.316, 2.245, 15.261], [8.754, 8.856, 17.207], [6.488, 10.335, 17.847], [6.395, 1.504, 17.197], [2.383, 0.657, 17.741], [5.494, 6.072, 15.001], [1.395, 5.074, 20.42], [3.319, 9.886, 19.35], [8.267, 4.85, 15.045], [3.002, 6.274, 19.804], [0.884, 8.516, 17.658], [1.374, 2.121, 22.868], [0.538, 4.676, 17.969]]}, "run_times": ["melt and quench of 2 cells with the learned potential PET-MAD, 64 runs (183 atoms): 2,363 to 5,221 s each on 4 vCPUs (AMD EPYC, Intel Xeon).", "r²SCAN relaxation in VASP, 128 runs (183 atoms): 1,918 to 6,652 s each on 16 vCPUs (AMD EPYC, Intel Xeon).", "HSE06 single point in VASP, 4 runs (183 atoms): 1,917 to 3,871 s each on 16 vCPUs (AMD EPYC)."]}